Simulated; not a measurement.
{"formula": "Nb3Al", "space_group": "Pm-3n", "property": "formation and cohesive energy", "units": {"formation energy": "eV per atom", "cohesive energy": "eV per atom"}, "notes": ["These energies are for 0 K, without zero-point motion, and without spin–orbit coupling unless their method names it.", "The starting structure is a calculated one from the Materials Project, with 8 atoms in the primitive cell.", "Each ground state has the lowest of a few collinear magnetic orders, which needn't be the real crystal's.", "A method without structure_from relaxed the crystal itself. Its time sums all of its runs on this crystal, with any search of magnetic orders. A method with structure_from starts from that ground state, whose runs its time leaves out, and so does one with relaxed_again_from, which then relaxes the crystal by its own method. Runs on elements and free atoms, which many crystals share, are mostly left out too. Machines differ, so like runs' times can differ severalfold. K-points are counted before symmetry."], "calculated": {"learned potentials": [{"method": "MACE-MPA-0 (a learned potential that was trained on PBE), at its own relaxed structure and not DFT's", "program": "UPET 0.3.1; MACE 0.3.16; ASE 3.30", "values": {"formation energy": -0.208}, "vCPU_hours": 0.23, "longest_run": "The learned potentials MACE-MPA-0, PET-MAD, PET-OMat and PET-OMATPES, relaxation in each (30 atoms): 32 s on 4 vCPUs (AMD EPYC)", "time_is_shared_with": ["PET-MAD", "PET-OMATPES", "PET-OMat"]}, {"method": "PET-MAD (a learned potential that was trained on r²SCAN), at its own relaxed structure and not DFT's", "program": "UPET 0.3.1; MACE 0.3.16; ASE 3.30", "values": {"formation energy": -0.23}, "vCPU_hours": 0.23, "longest_run": "The learned potentials MACE-MPA-0, PET-MAD, PET-OMat and PET-OMATPES, relaxation in each (30 atoms): 32 s on 4 vCPUs (AMD EPYC)", "time_is_shared_with": ["PET-OMATPES", "PET-OMat", "MACE-MPA-0"]}, {"method": "PET-OMat (a learned potential that was trained on PBE), at its own relaxed structure and not DFT's", "program": "UPET 0.3.1; MACE 0.3.16; ASE 3.30", "values": {"formation energy": -0.178}, "vCPU_hours": 0.23, "longest_run": "The learned potentials MACE-MPA-0, PET-MAD, PET-OMat and PET-OMATPES, relaxation in each (30 atoms): 32 s on 4 vCPUs (AMD EPYC)", "time_is_shared_with": ["PET-MAD", "PET-OMATPES", "MACE-MPA-0"]}, {"method": "PET-OMATPES (a learned potential that was trained on r²SCAN), at its own relaxed structure and not DFT's", "program": "UPET 0.3.1; MACE 0.3.16; ASE 3.30", "values": {"formation energy": -0.225}, "vCPU_hours": 0.23, "longest_run": "The learned potentials MACE-MPA-0, PET-MAD, PET-OMat and PET-OMATPES, relaxation in each (30 atoms): 32 s on 4 vCPUs (AMD EPYC)", "time_is_shared_with": ["PET-MAD", "PET-OMat", "MACE-MPA-0"]}], "the local density approximation": [{"method": "LDA", "program": "our DFT code", "notes": ["Its PAW files were made for PBE, and in tests two programs' LDA formation energies typically differed by 0.01 eV per atom, and by 0.02 in oxides."], "values": {"formation energy": -0.178}, "magnetic_order": "none", "vCPU_hours": 0.13, "longest_run": "Our DFT code, LDA single point (16 atoms, 128 k-points, spin-polarised, light settings): 17 s on 4 vCPUs (Intel Xeon)"}], "GGAs": [{"method": "AM05", "program": "VASP 6.6.1", "values": {"formation energy": -0.184}, "magnetic_order": "none"}, {"method": "BLYP", "program": "our DFT code", "values": {"formation energy": -0.174}, "magnetic_order": "none", "vCPU_hours": 0.18, "longest_run": "Our DFT code, BLYP single point (16 atoms, 128 k-points, spin-polarised, light settings): 27 s on 4 vCPUs (Intel Xeon)"}, {"method": "PBE", "program": "VASP 6.6.1", "values": {"formation energy": -0.186}, "magnetic_order": "none"}, {"method": "PBE", "program": "our DFT code", "values": {"formation energy": -0.184}, "magnetic_order": "none", "vCPU_hours": 0.18, "longest_run": "Our DFT code, PBE single point (16 atoms, 128 k-points, spin-polarised, light settings): 27 s on 4 vCPUs (Intel Xeon)"}, {"method": "PBEsol", "program": "our DFT code", "values": {"formation energy": -0.179}, "magnetic_order": "none", "vCPU_hours": 0.14, "longest_run": "Our DFT code, PBEsol single point (16 atoms, 128 k-points, spin-polarised, light settings): 16 s on 4 vCPUs (Intel Xeon)"}, {"method": "PBEsol", "program": "VASP 6.6.1", "values": {"formation energy": -0.181}, "magnetic_order": "none"}, {"method": "revPBE", "program": "our DFT code", "values": {"formation energy": -0.186}, "magnetic_order": "none", "vCPU_hours": 0.11, "longest_run": "Our DFT code, revPBE single point (16 atoms, 128 k-points, spin-polarised, light settings): 14 s on 4 vCPUs (AMD EPYC)"}, {"method": "RPBE", "program": "our DFT code", "values": {"formation energy": -0.187}, "magnetic_order": "none", "vCPU_hours": 0.12, "longest_run": "Our DFT code, RPBE single point (16 atoms, 128 k-points, spin-polarised, light settings): 14 s on 4 vCPUs (AMD EPYC)"}], "GGAs with dispersion forces": [{"method": "BEEF-vdW", "program": "VASP 6.6.1", "values": {"formation energy": -0.186}, "magnetic_order": "none"}, {"method": "optB86b-vdW", "program": "VASP 6.6.1", "values": {"formation energy": -0.173}, "magnetic_order": "none"}, {"method": "optB88-vdW", "program": "VASP 6.6.1", "values": {"formation energy": -0.171}, "magnetic_order": "none"}, {"method": "PBE+D3", "program": "our DFT code", "values": {"formation energy": -0.18}, "magnetic_order": "none", "vCPU_hours": 0.1, "longest_run": "Our DFT code, PBE+D3 single point (16 atoms, 128 k-points, spin-polarised, light settings): 12 s on 4 vCPUs (AMD EPYC)"}, {"method": "rev-vdW-DF2", "program": "VASP 6.6.1", "values": {"formation energy": -0.173}, "magnetic_order": "none"}, {"method": "revPBE+D3", "program": "our DFT code", "values": {"formation energy": -0.18}, "magnetic_order": "none", "vCPU_hours": 0.16, "longest_run": "Our DFT code, revPBE+D3 single point (16 atoms, 128 k-points, spin-polarised, light settings): 24 s on 4 vCPUs (Intel Xeon)"}, {"method": "rVV10", "program": "VASP 6.6.1", "values": {"formation energy": -0.177}, "magnetic_order": "none"}, {"method": "vdW-DF-cx", "program": "VASP 6.6.1", "values": {"formation energy": -0.17}, "magnetic_order": "none"}, {"method": "vdW-DF2", "program": "VASP 6.6.1", "values": {"formation energy": -0.175}, "magnetic_order": "none"}, {"method": "vdW-DF3-opt2", "program": "VASP 6.6.1", "values": {"formation energy": -0.173}, "magnetic_order": "none"}, {"method": "BEEF-vdW, with its ensemble's spread", "program": "VASP 6.6.1", "relaxed_again_from": "r²SCAN", "uncertainty_of_the_calculation": {"formation energy": 0.03}, "values": {"formation energy": -0.186}}], "meta-GGAs": [{"method": "LAK", "program": "VASP 6.6.1", "values": {"formation energy": -0.259}, "magnetic_order": "ferromagnetic, undecided"}, {"method": "MS2", "program": "VASP 6.6.1", "values": {"formation energy": -0.19}, "magnetic_order": "none"}, {"method": "OFR2", "program": "VASP 6.6.1", "notes": ["In our tests this functional took one or more elements, which it isn't run on, to energies that seem too low by over 0.1 eV per atom. A compound could do the same."], "values": {"formation energy": -0.201}, "magnetic_order": "none"}, {"method": "revTPSS", "program": "VASP 6.6.1", "notes": ["In our tests this functional took one or more elements, which it isn't run on, to energies that seem too low by over 0.1 eV per atom. A compound could do the same."], "values": {"formation energy": -0.182}, "magnetic_order": "none"}, {"method": "r²SCAN", "program": "our DFT code", "values": {"formation energy": -0.224, "cohesive energy": 5.95}, "magnetic_order": "none", "vCPU_hours": 0.19, "longest_run": "Our DFT code, r²SCAN single point (8 atoms, 256 k-points, spin-polarised, light settings): 24 s on 4 vCPUs (Intel Xeon Platinum 8259CL)"}, {"method": "r²SCAN", "program": "VASP 6.6.1", "values": {"formation energy": -0.226, "cohesive energy": 5.93}, "magnetic_order": "none"}, {"method": "r²SCAN", "program": "ABINIT 10.8.3", "values": {"formation energy": -0.226}, "magnetic_order": "none"}, {"method": "r²SCAN+D3", "program": "our DFT code", "values": {"formation energy": -0.221}, "magnetic_order": "none", "vCPU_hours": 0.25, "longest_run": "Our DFT code, r²SCAN+D3 single point (16 atoms, 128 k-points, spin-polarised, light settings): 15 s on 4 vCPUs (AMD EPYC)"}, {"method": "r²SCAN+D4", "program": "our DFT code", "values": {"formation energy": -0.224}, "magnetic_order": "none", "vCPU_hours": 0.36, "longest_run": "Our DFT code, r²SCAN+D4 single point (16 atoms, 128 k-points, spin-polarised, light settings): 29 s on 4 vCPUs (AMD EPYC)"}, {"method": "r²SCAN+rVV10", "program": "our DFT code", "values": {"formation energy": -0.218, "cohesive energy": 6.23}, "magnetic_order": "none", "vCPU_hours": 0.42, "longest_run": "Our DFT code, r²SCAN+rVV10 relaxation (8 atoms, 7×7×7 k-mesh, spin-polarised, 6 steps): 17 s on 16 vCPUs (Intel Xeon)"}, {"method": "r²SCAN-L", "program": "VASP 6.6.1", "notes": ["In our tests this functional took one or more elements, which it isn't run on, to energies that seem too low by over 0.1 eV per atom. A compound could do the same."], "values": {"formation energy": -0.214}, "magnetic_order": "none"}, {"method": "SCAN", "program": "VASP 6.6.1", "values": {"formation energy": -0.219}, "magnetic_order": "ferromagnetic, too faint to trust"}], "hybrid functionals": [{"method": "B3LYP", "program": "our DFT code", "values": {"formation energy": -0.247}, "magnetic_order": "none", "vCPU_hours": 2.0, "longest_run": "Our DFT code, B3LYP relaxation (8 atoms, 5×5×5 k-mesh, 5 steps): 3.6 min on 16 vCPUs (Intel Xeon)"}, {"method": "HSE06", "program": "our DFT code", "values": {"formation energy": -0.238}, "magnetic_order": "none", "vCPU_hours": 1.2, "longest_run": "Our DFT code, HSE06 single point (8 atoms, 5×5×5 k-mesh, spin-polarised): 2.2 min on 16 vCPUs (AMD EPYC)"}, {"method": "HSE06", "program": "VASP 6.6.1", "values": {"formation energy": -0.248}, "magnetic_order": "ferromagnetic"}, {"method": "HSE06+D3", "program": "our DFT code", "values": {"formation energy": -0.233}, "magnetic_order": "none", "vCPU_hours": 1.2, "longest_run": "Our DFT code, HSE06+D3 relaxation (8 atoms, 5×5×5 k-mesh, 5 steps): 72 s on 16 vCPUs (Intel Xeon)"}, {"method": "HSEsol", "program": "our DFT code", "values": {"formation energy": -0.236}, "magnetic_order": "none", "vCPU_hours": 1.2, "longest_run": "Our DFT code, HSEsol single point (8 atoms, 5×5×5 k-mesh, spin-polarised): 80 s on 16 vCPUs (Intel Xeon)"}, {"method": "PBE0", "program": "our DFT code", "values": {"formation energy": -0.256}, "magnetic_order": "none", "vCPU_hours": 1.8, "longest_run": "Our DFT code, PBE0 single point (8 atoms, 5×5×5 k-mesh, spin-polarised): 3.0 min on 16 vCPUs (Intel Xeon)"}, {"method": "r²SCAN0", "program": "our DFT code", "values": {"formation energy": -0.286}, "magnetic_order": "ferromagnetic", "vCPU_hours": 3.1, "longest_run": "Our DFT code, r²SCAN0 single point (8 atoms, 5×5×5 k-mesh, spin-polarised): 3.0 min on 16 vCPUs (Intel Xeon)"}, {"method": "r²SCANh", "program": "our DFT code", "values": {"formation energy": -0.249}, "magnetic_order": "none", "vCPU_hours": 2.8, "longest_run": "Our DFT code, r²SCANh relaxation (8 atoms, 5×5×5 k-mesh, spin-polarised, 4 steps): 7.0 min on 16 vCPUs (Intel Xeon)"}], "the RPA": [{"method": "RPA", "program": "VASP 6.6.1", "structure_from": "r²SCAN", "uncertainty_of_the_calculation": {"formation energy": 0.03, "cohesive energy": 0.2}, "notes": ["The RPA's orbitals, r²SCAN's and not PBEsol's, were chosen here partly because they matched measured energies and volumes slightly better, in tests that may have included this crystal."], "values": {"formation energy": -0.19, "cohesive energy": 6.22}}]}, "without_a_value": [{"methods": ["AFQMC on cohesion, on r²SCAN in our DFT code"], "why": "Our set-up doesn't run it: As it's set up here, AFQMC walks closed shells at one k-point, so it takes only an insulator without moments, and this crystal isn't one."}, {"methods": ["diffusion Monte Carlo on cohesion, on r²SCAN in our DFT code"], "why": "Our set-up doesn't run it: As it's set up here, diffusion Monte Carlo takes only an insulator without moments, and this crystal isn't one."}]}